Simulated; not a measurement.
{"formula": "Cu2B2Se3S", "space_group": "C2", "property": "orbital make-up of the electronic states", "method": {"name": "r²SCAN, with Löwdin's projections of the states", "program": "our DFT code", "known_error": "In our tests on 61 crystals, our DFT code and VASP agreed within 0.05 eV on a centre and 1 point on a share nine times in ten, but another choice of orbitals often changes a share by 10 to 60% of itself, and typically moves a centre by 0.1 eV, or by 0.3 for an early metal's d and 0.7 for a metal's p."}, "notes": ["Our DFT code projects the states on free atoms' orbitals, made orthogonal by Löwdin's method, and our own script averages over energy, so counts and shares are approximate.", "A shell's centre is the mean energy of the middle 80% of its filled states, over all its element's atoms, and its marks are the means around their 10% and 90% points. Its count includes its share of the bonds, so a formally empty shell has one too.", "Energies are from the valence-band top, and states are counted down to −12 eV, or −17 for B 2p, Se 4p and S 3p. A shell may have gaps between its marks, so its centre is a mean and needn't be a level. Weight in a distant band can pull a mark far out, and the centre too.", "The shares of the highest filled and the lowest empty state are means over any states that are degenerate with them. Those within 0.3 eV can differ, since a flatter band nearby can outweigh that state.", "These states are calculated without spin–orbit coupling, which would split Se 4p.", "The remaining notes are on the crystal's structure and ground state.", "r²SCAN puts Cu's and Ag's filled d levels too high, so such a compound's gap is typically 0.6 to 1.1 eV too narrow, and can close."], "caution": "Some of these results are doubtful; see the notes after them.", "values": {"filled_shells": {"Cu 3d": {"electrons_per_atom": 9.8, "centre_eV": -2.22, "lower_mark_eV": -4.0, "upper_mark_eV": -1.0}, "B 2p": {"electrons_per_atom": 2.3, "centre_eV": null, "lower_mark_eV": null, "upper_mark_eV": -2.8}, "Se 4p": {"electrons_per_atom": 4.4, "centre_eV": -4.46, "lower_mark_eV": -7.9, "upper_mark_eV": -1.1}, "S 3p": {"electrons_per_atom": 4.4, "centre_eV": -5.35, "lower_mark_eV": -8.7, "upper_mark_eV": -1.6}}, "shares_within_0.3_eV_of_the_valence_band_top_percent": {"Cu 3d": 42, "Se 4p": 38, "S 3p": 14, "B 2p": 2, "the rest": 4}, "shares_within_0.3_eV_of_the_conduction_band_bottom_percent": {"B 2p": 40, "Se 4p": 10, "Cu 3d": 4, "S 3p": 3, "the rest": 42}, "shares_of_the_highest_filled_state_percent": {"Se 4p": 42, "Cu 3d": 38, "S 3p": 15, "B 2p": 2, "the rest": 3}, "shares_of_the_lowest_empty_state_percent": {"B 2p": 43, "Se 4p": 6, "Cu 3d": 5, "S 3p": 1, "the rest": 45}}, "structure": {"cell": {"a": 10.737, "b": 5.263, "c": 5.166, "beta": 117.81}, "sites": [["Cu", "4c", 0.1166, 0, 0.8531], ["B", "4c", 0.1214, 0.4779, 0.3818], ["Se", "2a", 0, 0.6847, 0], ["Se", "4c", 0.2494, 0.233, 0.2929], ["S", "2b", 0, 0.29, 0.5]], "relaxed_in": "r²SCAN", "starting_structure": "a calculated one from the Open Quantum Materials Database"}, "ground_state": {"method": "r²SCAN", "program": "our DFT code", "energy_above_hull_meV_per_atom": 43, "magnetic_order": "none"}, "notes_on_the_results": {"notes": ["Part of B 2p lies far down, among the s bands, which pull its lower mark down to −14.8 eV, and can pull its centre too, which comes out at −7.21 eV, so neither is given as a value.", "The rest of the states lies in shells that aren't named, such as most elements' outer s, or in no orbital, as between the atoms. At the conduction-band bottom it is so large that the named shells are a poor description. Most metals' empty p shells aren't projected on, so their neighbours' counts and shares take in part of that weight."]}, "run_times": {"this_property": ["Our DFT code, r²SCAN single point with density of states (8 atoms, 6×6×6 k-mesh, 12×12×12 k-mesh for the density of states): 32 s on 16 vCPUs (AMD EPYC)."]}}